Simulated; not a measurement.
{"formula": "Sc2Si2O7", "space_group": "Fd-3m", "property": "phonon spectrum", "method": {"name": "harmonic phonons by finite displacements in r²SCAN", "program": "Our DFT code for the forces and phonopy 4.13 for the interpolation, with our own scripts for the force constants and sums", "known_error": "In our tests of r²SCAN, 11 of 136 crystals with a measured structure had an imaginary mode, and in 7 crystals whose lowest mode was at 20i to 73i cm⁻¹, VASP's lay within 9 cm⁻¹ of it."}, "notes": ["The force constants are from frozen waves at 3 distinct wavevectors, on a superlattice that is at least 13 Å across.", "The LO–TO splitting is from Born charges and ε∞ found by perturbation theory in our DFT code with r²SCAN.", "The optical frequencies at Γ are without the shift of the longitudinal modes.", "The zone's boundary is listed only where a wave doubles the cell.", "The dispersion's lines are in the reciprocal axes of the conventional cell, and run from Γ up to the wave that doubles the primitive cell. A point with * is interpolated, which is least sure for the lowest branches, and can make a real mode imaginary. At ζ = 0 the longitudinal modes have their shift for that direction.", "A negative frequency is an imaginary one.", "The remaining notes are on the crystal's structure and ground state.", "The measured crystal that matches it was made under high pressure, and may be only metastable at normal pressure.", "A real form can lie above another if it is made at high pressure or temperature. DFT can also misrank two forms, as r²SCAN puts rutile above anatase, and hcp Co above bcc.", "The gap in r²SCAN is typically 20 to 30% too narrow, by our tests."], "caution": "Some of these results are doubtful; see the notes after them.", "structure": {"origin_choice": 2, "cell": {"a": 9.286}, "sites": [["Sc", "16c", 0, 0, 0], ["Si", "16d", 0.5, 0.5, 0.5], ["O", "8a", 0.125, 0.125, 0.125], ["O", "48f", 0.4261, 0.125, 0.125]], "relaxed_in": "r²SCAN", "starting_structure": "a measured one from the Crystallography Open Database"}, "values": {"has_imaginary_modes": true, "most_imaginary_frequency_cm-1": -32, "most_imaginary_at": "L", "highest_frequency_cm-1": 938, "optical_frequencies_at_gamma_cm-1": [-27, -27, -27, 176, 176, 176, 182, 182, 269, 269, 269, 321, 321, 321, 333, 333, 333, 353, 353, 385, 385, 385, 409, 409, 409, 424, 424, 449, 449, 449, 485, 496, 496, 496, 545, 545, 545, 545, 545, 545, 576, 613, 613, 613, 634, 634, 634, 649, 657, 657, 657, 683, 683, 722, 762, 762, 762, 842, 842, 842, 879, 879, 879], "highest_longitudinal_frequency_at_gamma_cm-1": 881, "frequencies_at_zone_boundary_cm-1": {"L": [-32, 112, 112, 137, 137, 184, 184, 200, 200, 245, 246, 246, 261, 261, 261, 290, 330, 330, 339, 339, 346, 346, 392, 392, 395, 400, 400, 420, 433, 447, 447, 471, 478, 518, 521, 521, 532, 532, 536, 536, 544, 544, 558, 577, 581, 581, 597, 597, 616, 659, 666, 666, 679, 697, 720, 720, 727, 727, 777, 802, 802, 820, 841, 904, 904, 938], "X": [80, 80, 133, 133, 157, 157, 170, 170, 250, 250, 254, 254, 277, 277, 302, 302, 302, 302, 348, 348, 364, 364, 374, 374, 385, 385, 402, 402, 440, 440, 488, 488, 491, 491, 499, 499, 529, 529, 544, 544, 553, 553, 566, 566, 575, 575, 587, 587, 658, 658, 659, 659, 675, 675, 719, 719, 742, 742, 766, 766, 820, 820, 878, 878, 925, 925]}, "dispersion_cm-1": {"(ζ, 0, 0)": {"ζ = 0": [-27, -27, -27, 0, 0, 0, 176, 176, 182, 182, 244, 269, 269, 281, 321, 321, 321, 333, 333, 333, 353, 353, 385, 385, 385, 409, 409, 420, 424, 424, 449, 449, 449, 485, 496, 496, 542, 545, 545, 545, 545, 545, 576, 579, 613, 613, 613, 634, 634, 649, 657, 657, 657, 683, 683, 722, 746, 762, 762, 842, 842, 842, 879, 879, 879, 881], "ζ = 1/2*": [60, 60, 74, 97, 97, 166, 189, 189, 190, 212, 257, 265, 265, 270, 270, 299, 329, 337, 337, 343, 349, 370, 378, 379, 384, 390, 390, 419, 419, 466, 468, 468, 478, 498, 498, 498, 523, 532, 534, 534, 556, 556, 561, 584, 584, 589, 611, 633, 633, 646, 654, 657, 668, 668, 706, 733, 744, 744, 758, 815, 827, 827, 878, 881, 907, 907], "ζ = 1": [80, 80, 133, 133, 157, 157, 170, 170, 250, 250, 254, 254, 277, 277, 302, 302, 302, 302, 348, 348, 364, 364, 374, 374, 385, 385, 402, 402, 440, 440, 488, 488, 491, 491, 499, 499, 529, 529, 544, 544, 553, 553, 566, 566, 575, 575, 587, 587, 658, 658, 659, 659, 675, 675, 719, 719, 742, 742, 766, 766, 820, 820, 878, 878, 925, 925]}, "(ζ, ζ, 0)": {"ζ = 0": [-27, -27, -27, 0, 0, 0, 176, 176, 182, 182, 244, 269, 269, 281, 321, 321, 321, 333, 333, 333, 353, 353, 385, 385, 385, 409, 409, 420, 424, 424, 449, 449, 449, 485, 496, 496, 542, 545, 545, 545, 545, 545, 576, 579, 613, 613, 613, 634, 634, 649, 657, 657, 657, 683, 683, 722, 746, 762, 762, 842, 842, 842, 879, 879, 879, 881], "ζ = 1/2*": [46, 86, 123, 130, 131, 165, 198, 206, 219, 229, 236, 246, 263, 267, 270, 290, 311, 329, 342, 345, 350, 355, 362, 388, 391, 416, 417, 434, 439, 439, 442, 466, 486, 490, 510, 522, 525, 525, 539, 544, 545, 555, 565, 568, 577, 582, 606, 615, 638, 645, 652, 659, 671, 694, 708, 721, 748, 755, 758, 782, 802, 831, 854, 901, 907, 931], "ζ = 1": [80, 80, 133, 133, 157, 157, 170, 170, 250, 250, 254, 254, 277, 277, 302, 302, 302, 302, 348, 348, 364, 364, 374, 374, 385, 385, 402, 402, 440, 440, 488, 488, 491, 491, 499, 499, 529, 529, 544, 544, 553, 553, 566, 566, 575, 575, 587, 587, 658, 658, 659, 659, 675, 675, 719, 719, 742, 742, 766, 766, 820, 820, 878, 878, 925, 925]}, "(ζ, ζ, ζ)": {"ζ = 0": [-27, -27, -27, 0, 0, 0, 176, 176, 182, 182, 244, 269, 269, 281, 321, 321, 321, 333, 333, 333, 353, 353, 385, 385, 385, 409, 409, 420, 424, 424, 449, 449, 449, 485, 496, 496, 542, 545, 545, 545, 545, 545, 576, 579, 613, 613, 613, 634, 634, 649, 657, 657, 657, 683, 683, 722, 746, 762, 762, 842, 842, 842, 879, 879, 879, 881], "ζ = 1/4*": [-29, 74, 74, 94, 94, 155, 179, 179, 192, 192, 258, 258, 274, 281, 291, 291, 301, 341, 341, 347, 347, 368, 372, 381, 381, 409, 409, 426, 427, 427, 442, 467, 484, 484, 510, 510, 522, 539, 539, 542, 549, 549, 558, 572, 607, 607, 615, 627, 627, 640, 640, 653, 672, 701, 701, 710, 752, 752, 759, 819, 819, 842, 842, 894, 894, 920], "ζ = 1/2": [-32, 112, 112, 137, 137, 184, 184, 200, 200, 245, 246, 246, 261, 261, 261, 290, 330, 330, 339, 339, 346, 346, 392, 392, 395, 400, 400, 420, 433, 447, 447, 471, 478, 518, 521, 521, 532, 532, 536, 536, 544, 544, 558, 577, 581, 581, 597, 597, 616, 659, 666, 666, 679, 697, 720, 720, 727, 727, 777, 802, 802, 820, 841, 904, 904, 938]}}, "density_of_states": {"bin_width_cm-1": 50, "percent_of_modes": [1, 2, 4, 5, 5, 7, 7, 8, 7, 5, 11, 9, 4, 7, 5, 4, 3, 3, 3], "percent_imaginary": 0.2}, "mean_frequency_cm-1": null, "zero_point_energy_meV_per_atom": null, "vibrational_entropy_J_per_K_mol_atoms": null, "isochoric_heat_capacity_J_per_K_mol_atoms": null}, "ground_state": {"method": "r²SCAN", "program": "our DFT code", "energy_above_hull_meV_per_atom": 68, "magnetic_order": "none"}, "notes_on_the_results": {"notes": ["There are imaginary modes at 2 of the 3 wavevectors that were calculated. The lowest calculated mode is 32i cm⁻¹ at L. It has 99% of its kinetic energy on Sc, and moves the atoms mostly across the wavevector. Sc moves furthest. So the crystal would distort at 0 K, unless zero-point motion prevents it. Heat can make such a structure stable, which harmonic phonons can't show.", "The sums over the modes don't count as values, since they need every mode to be real. With every imaginary mode, which is 0.2% of all, taken as a real one of the same size, the sums over the zone give a mean frequency of 481 cm⁻¹, a zero-point energy of 89.4 meV per atom, and at 298 K an entropy of 13.1 and a heat capacity of 16.1 J/(K·mol of atoms).", "The remaining notes are on the crystal's structure and ground state.", "The crystal lies 68 meV per atom above another structure of this formula, a measured one (COD 1528085) in space group C2/m."]}, "run_times": {"this_property": ["Our DFT code, r²SCAN single point, 7 runs (22 atoms, 4×4×4 k-mesh): 9 to 24 s each on 4 vCPUs (AMD EPYC), summing to 2.3 min.", "Our DFT code, r²SCAN single point, 13 runs (44 atoms, 32 k-points): 10 to 30 s each on 16 vCPUs (AMD EPYC), summing to 4.0 min.", "Our DFT code, r²SCAN DFPT permittivity and Born charges with their ground state (22 atoms, 4×4×4 k-mesh, further k-points of its own for the field's response): 9 s on 16 vCPUs (AMD EPYC).", "phonopy, phonon spectrum and thermal properties from given force constants (22 atoms): 9 s on 4 vCPUs (Intel Xeon).", "phonopy, phonon density of states from given force constants (22 atoms): 4 s on 4 vCPUs (Intel Xeon).", "phonopy, phonon dispersion from given force constants (22 atoms): 2 s on 4 vCPUs (Intel Xeon).", "Together these used 77 vCPU-minutes."]}}